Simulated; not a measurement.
{"formula": "LiMo3O8", "space_group": "C2/m", "property": "a calculation that gave no result", "of": {"calculation": "magnetocrystalline anisotropy", "settings": {"functional": "r2SCAN", "self-consistent": false}}, "method": {"name": "magnetocrystalline anisotropy, for the crystal as relaxed in r²SCAN+U (U = 2.7 eV on Mo)", "program": "dft"}, "notes": ["The remaining notes are on the crystal's structure and ground state.", "The gap in r²SCAN+U may be too narrow, but a U on Mo or W can also open a gap in a crystal that is really a metal.", "r²SCAN+U can choose the wrong magnetic order, or give one to a crystal that really has none."], "caution": "The crystal's structure or ground state is in some doubt; see the notes after the results.", "structure": {"cell": {"a": 8.811, "b": 5.821, "c": 6.436, "beta": 92.13}, "sites": [["Li", "2a", 0, 0, 0], ["Mo", "2c", 0, 0, 0.5], ["Mo", "4i", 0.3535, 0, 0.2481], ["O", "4i", 0.2338, 0, 0.4618], ["O", "4i", 0.2428, 0, 0.0239], ["O", "8j", 0.0274, 0.2468, 0.7405]], "relaxed_in": "r²SCAN+U (U = 2.7 eV on Mo)", "starting_structure": "a calculated one from the Alexandria database"}, "ground_state": {"method": "r²SCAN+U", "program": "dft", "energy_above_hull_meV_per_atom": 30, "magnetic_order": "antiferromagnetic"}, "notes_on_the_results": {"notes": ["The anisotropy is not settled, since second variation couldn't be solved, and self-consistent runs alone aren't made for an order of so low a symmetry. The finest k-mesh has 40 points, with a smearing of 0.05 eV.", "The remaining notes are on the crystal's structure and ground state.", "Learned potentials relaxed some other structures of this formula and put them higher, and DFT didn't calculate them, so one may still be lower."]}, "run_times": {"this_calculation": ["r²SCAN single point with force-theorem magnetic anisotropy, stopped by an error (24 atoms, 40 k-points, spin-polarised): 54 s on 16 vCPUs (Intel Xeon).", "r²SCAN single point (24 atoms, 40 k-points, spin-polarised): 13 s on 16 vCPUs (Intel Xeon).", "pymatgen, Ewald sums of magnetic dipoles: 1 s on 4 vCPUs (Intel Xeon).", "Together these used 18 vCPU-minutes."]}}